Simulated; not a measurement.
{"formula": "Ba3Si4P6", "space_group": "P2_1/m", "property": "point defect", "of": {"defect": "interstitial H"}, "method": {"name": "DD-RSH-CAM supercell at one k-point, with the atoms held where r²SCAN left them after a search in PBEsol, and corrected for its size", "program": "VASP 6.6.1, with our DFT code for the band gap and the permittivities, and pydefect 0.10.1 for the correction", "known_error": "Hydrogen's levels were 0.13 eV from measured ones on average in eight semiconductors."}, "notes": ["Charges from +1 to −1 were calculated, in a supercell of 52 atoms whose images lie 10.5 Å apart. There, at one mean-value k-point, away from Γ, VASP relaxed 13 defect structures with PBEsol, and then, with r²SCAN, the best at each charge that the defect held. A relaxation stops, often at its first step in the second functional, once it is predicted to gain under 4 meV more in the first or 8 meV in the second, and that gain is counted. One that runs out of steps may have up to 50 meV left. The size correction (after Kumagai and Oba) uses a static permittivity of 15 to 92 by axis.", "Only its likeliest places were calculated, so a lower one may have been missed. Only the nearest neighbours are listed, so longer bonds may be left out.", "A shallow level's depth isn't the hybrid's own, since the model takes its mass and permittivity from the study in r²SCAN."], "caution": "Some of these results are doubtful; see the notes after them.", "values": {"host_band_gap_eV": 1.13, "stable_charges": [1, 0], "transition_levels": [{"charges": "+1/0", "above_valence_band_eV": 1.13, "below_conduction_band_eV": 0.0, "kind": "shallow donor"}]}, "structure": {"cell": {"a": 7.548, "b": 7.334, "c": 11.597, "beta": 99.36}, "sites": [["Ba", "2e", 0.0016, 0.25, 0.0062], ["Ba", "2e", 0.4124, 0.25, 0.6481], ["Ba", "2e", 0.9083, 0.25, 0.6371], ["Si", "2e", 0.3228, 0.25, 0.2974], ["Si", "2e", 0.8261, 0.25, 0.2974], ["Si", "4f", 0.4773, 0.5785, 0.9097], ["P", "2e", 0.1036, 0.25, 0.413], ["P", "2e", 0.6031, 0.25, 0.4133], ["P", "4f", 0.2024, 0.5022, 0.8178], ["P", "4f", 0.2936, 0.0023, 0.1822]], "relaxed_in": "r²SCAN", "starting_structure": "a measured one from the Crystallography Open Database"}, "ground_state": {"method": "r²SCAN", "program": "our DFT code", "energy_above_hull_meV_per_atom": 0, "magnetic_order": "none"}, "notes_on_the_results": {"notes": ["VASP then ran DD-RSH-CAM on three of the defect's structures and on the perfect cell, with the atoms held. Those are the states that were stable in r²SCAN or might become so, and the hybrid hasn't tested any other charge. The valence-band top is the perfect cell's highest level, moved by r²SCAN's step from its k-point to the true top, and the gap of 1.1 eV is DD-RSH-CAM's by our DFT code. DD-RSH-CAM's share of exact exchange falls from 100% at short range to 12% at long range, which is the inverse of the crystal's electronic permittivity, and is half way between at 0.4 Å.", "As the Fermi level rises through the gap, the defect's charge goes from +1 to 0. (+1/0) is shallow: no deeper state of its electron was found, and a hydrogen-like model with a calculated band mass of 0.42 free-electron masses binds it by under 0.01 eV. No negative state was found to be stable in the gap (though the crossing (+1/−1) lies only 0.05 eV inside the conduction band).", "Counting from the valence-band top, the study from r²SCAN's energies, in HSE06's gap of 1.1 eV, has (+1/0) shallow, under 0.01 eV from the conduction-band bottom by a hydrogen-like model.", "At a charge of +1, it has 1 P at 1.44 Å.", "In DD-RSH-CAM some of the charge is in a band at a charge of 0, so that state is left out.", "These further numbers aren't settled. A state at a charge of 0 isn't counted, since some of the charge is in a band. If it is counted, then by DD-RSH-CAM's own states, at +1, 0 and −1, (+1/0) lies 0.27 eV below the conduction-band bottom. The energy of so spread an electron depends on the cell. At its one k-point, the perfect crystal's lowest empty level lies 0.18 eV above the conduction-band bottom, and the electron gains up to 0.20 eV by exchange with itself.", "The remaining notes are on the crystal's structure and ground state.", "At its size, the gap in r²SCAN is typically 20 to 40% too narrow, by our tests, and can be under half the real one."]}, "run_times": {"this_property": ["Our DFT code, r²SCAN DFPT permittivity and Born charges with their ground state (26 atoms, 60 k-points, further k-points of its own for the field's response): 4.0 min on 16 vCPUs (AMD EPYC).", "Our DFT code, RPA@r²SCAN dielectric matrix at one q-point with its ground state (26 atoms, 2 k-points, 2,642 empty bands, 100 eV screening cutoff): 2.6 min on 16 vCPUs (AMD EPYC).", "Our DFT code, DD-RSH-CAM single point (26 atoms, 24 k-points): 3.0 min on 32 vCPUs (Intel Xeon).", "Our DFT code, DD-RSH-CAM's screened stand-in single point with band energies (26 atoms, 24 k-points, bands at 1 k-point): 3.6 min on 32 vCPUs (Intel Xeon).", "Our DFT code, r²SCAN single point (26 atoms, 18 k-points): 10 s on 4 vCPUs (Intel Xeon 6975P-C).", "Our DFT code, HSE06 single point with band energies (26 atoms, 24 k-points, bands at 1 k-point): 2.7 min on 32 vCPUs (Intel Xeon).", "Our DFT code, r²SCAN single point with band energies (26 atoms, 32 k-points, bands at 4 k-points): 23 s on 4 vCPUs (Intel Xeon Platinum 8488C).", "Our DFT code, r²SCAN DFPT Γ-point phonons, permittivity and Born charges with their ground state (26 atoms, 60 k-points, further k-points of its own for the field's response): 5.7 min on 16 vCPUs (AMD EPYC).", "Our DFT code, r²SCAN DFPT Γ-point phonons with their ground state (26 atoms, 224 k-points): 13 s on one H100 GPU.", "pydefect, finite-size charge corrections, 15 runs: 2 to 4 s each on 4 vCPUs (AMD EPYC), summing to 35 s.", "Its runs, timed or not, include those on the perfect crystal, and the semilocal search for the defect's structures."]}}